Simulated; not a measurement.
{"formula": "NbCl4F", "space_group": "P-1", "property": "electric field gradients and quadrupole couplings", "method": {"name": "r²SCAN+rVV10", "program": "dft", "known_error": "In our tests on 74 crystals, 83 quadrupole couplings of various elements lay typically 10% from the measured ones, and within 25% four times in five, though small ones can be far off."}, "notes": ["The gradients are for atoms at rest. Vzz is the tensor's principal value of largest size. A coupling is the size of eQVzz/h, for the isotope's tabulated quadrupole moment Q (Stone, IAEA, INDC(NDS)-0833, 2021). A site's number counts its element's sites in the structure's order.", "The remaining notes are on the crystal's structure and ground state.", "In a crystal of molecules, the gap in r²SCAN+rVV10 was typically 35 to 45% narrower than by G₀W₀ in our tests."], "structure": {"cell": {"a": 8.148, "b": 8.935, "c": 9.76, "alpha": 76.66, "beta": 67.78, "gamma": 69.58}, "sites": [["Nb", "2i", 0.0242, 0.2914, 0.2749], ["Nb", "2i", 0.2441, 0.23, 0.8247], ["Cl", "2i", 0.0367, 0.807, 0.1392], ["Cl", "2i", 0.1105, 0.645, 0.4885], ["Cl", "2i", 0.1747, 0.0297, 0.3236], ["Cl", "2i", 0.2303, 0.7571, 0.7375], ["Cl", "2i", 0.2775, 0.383, 0.219], ["Cl", "2i", 0.3549, 0.2144, 0.576], ["Cl", "2i", 0.377, 0.9734, 0.9023], ["Cl", "2i", 0.4683, 0.3321, 0.826], ["F", "2i", 0.0997, 0.472, 0.7974], ["F", "2i", 0.1231, 0.2764, 0.0471]], "relaxed_in": "r²SCAN+rVV10", "starting_structure": "a measured one from the Crystallography Open Database"}, "values": {"sites": {"Nb1": {"Vzz_1e21_V_per_m2": -5.68, "asymmetry": 0.32, "isotope": "93Nb", "quadrupole_coupling_size_MHz": 43.9, "highest_NQR_line_MHz": 7.26}, "Nb2": {"Vzz_1e21_V_per_m2": -5.93, "asymmetry": 0.36, "isotope": "93Nb", "quadrupole_coupling_size_MHz": 45.9, "highest_NQR_line_MHz": 7.57}, "Cl1": {"Vzz_1e21_V_per_m2": 6.99, "asymmetry": 0.22, "Vzz_axis": "towards a neighbouring Nb", "isotope": "35Cl", "quadrupole_coupling_size_MHz": 13.8, "highest_NQR_line_MHz": 6.96}, "Cl2": {"Vzz_1e21_V_per_m2": 5.87, "asymmetry": 0.33, "Vzz_axis": "towards a neighbouring Nb", "isotope": "35Cl", "quadrupole_coupling_size_MHz": 11.6, "highest_NQR_line_MHz": 5.9}, "Cl3": {"Vzz_1e21_V_per_m2": 5.81, "asymmetry": 0.5, "Vzz_axis": "towards a neighbouring Nb", "isotope": "35Cl", "quadrupole_coupling_size_MHz": 11.5, "highest_NQR_line_MHz": 5.98}, "Cl4": {"Vzz_1e21_V_per_m2": 7.12, "asymmetry": 0.19, "Vzz_axis": "towards a neighbouring Nb", "isotope": "35Cl", "quadrupole_coupling_size_MHz": 14.1, "highest_NQR_line_MHz": 7.08}, "Cl5": {"Vzz_1e21_V_per_m2": 7.01, "asymmetry": 0.22, "Vzz_axis": "towards a neighbouring Nb", "isotope": "35Cl", "quadrupole_coupling_size_MHz": 13.8, "highest_NQR_line_MHz": 6.97}, "Cl6": {"Vzz_1e21_V_per_m2": 5.96, "asymmetry": 0.54, "Vzz_axis": "towards a neighbouring Nb", "isotope": "35Cl", "quadrupole_coupling_size_MHz": 11.8, "highest_NQR_line_MHz": 6.16}, "Cl7": {"Vzz_1e21_V_per_m2": 5.84, "asymmetry": 0.37, "Vzz_axis": "towards a neighbouring Nb", "isotope": "35Cl", "quadrupole_coupling_size_MHz": 11.5, "highest_NQR_line_MHz": 5.91}, "Cl8": {"Vzz_1e21_V_per_m2": 7.05, "asymmetry": 0.2, "Vzz_axis": "towards a neighbouring Nb", "isotope": "35Cl", "quadrupole_coupling_size_MHz": 13.9, "highest_NQR_line_MHz": 7.01}, "F1": {"Vzz_1e21_V_per_m2": 11.3, "asymmetry": 0.33}, "F2": {"Vzz_1e21_V_per_m2": 11.4, "asymmetry": 0.31}}}, "ground_state": {"method": "r²SCAN+rVV10", "program": "dft", "energy_above_hull_meV_per_atom": 0, "magnetic_order": "none"}, "notes_on_the_results": {"notes": ["By Löwdin's projections, Cl4's p orbital along the axis of Vzz holds 1.68 electrons, and the two across it 1.81 each on average; Cl5's p orbital along the axis of Vzz holds 1.68 electrons, and the two across it 1.80 each on average; Cl8's p orbital along the axis of Vzz holds 1.68 electrons, and the two across it 1.81 each on average. These counts move charge from anions to cations, so they compare only between sites with like neighbours, and to about 0.03 electron. In our tests an imbalance of under 0.2 electron followed the gradient poorly.", "The remaining notes are on the crystal's structure and ground state.", "Its volume ends 5% smaller than in the measured structure from which it began. The calculation leaves out thermal and zero-point expansion."]}, "run_times": {"this_property": ["r²SCAN+rVV10 single point with electric field gradients (24 atoms, 80 k-points): 37 s on 16 vCPUs (Intel Xeon).", "r²SCAN+rVV10 single point (24 atoms, 80 k-points): 41 s on 16 vCPUs (AMD EPYC).", "Together these used 21 vCPU-minutes."]}}